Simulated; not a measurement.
{"formula": "BiF3", "space_group": "P6_3/mmc", "property": "refractive index and optical absorption", "method": {"name": "r²SCAN with spin–orbit coupling, by independent particles, with the shift that would give HSE06's gap without the coupling, and without excitons, local fields or phonons", "program": "dft", "known_error": "In our tests it missed 15 measured gaps of compounds of Tl, Pb or Bi by 0.4 eV on average, mostly too low, and eight refractive indices were 4% too high."}, "notes": ["Each transition is smeared by 0.1 eV, which limits how well an onset is placed.", "The remaining notes are on the crystal's structure and ground state.", "Without spin–orbit coupling, the gap in r²SCAN of a compound of Pb, Bi or Po can be far wider than the real one, as it is in PbTe and Bi₂Te₃.", "With spin–orbit coupling a gap in r²SCAN is usually too narrow, so it needn't be nearer the real one than the gap without."], "caution": "The crystal's structure or ground state is in some doubt; see the notes after the results.", "values": {"refractive_index_at_long_wavelengths": 1.93, "electronic_permittivity": 3.74, "refractive_index_at_589_nm": 1.98, "refractive_index_at_589_nm_by_polarisation": {"across c": 1.96, "along c": 2.01}, "birefringence_at_long_wavelengths": 0.038, "birefringence_at_589_nm": 0.044, "abbe_number": 31, "onset_of_direct_absorption_at_1_per_μm_eV": 5.7, "onset_above_band_gap_eV": 0.01, "onset_of_direct_absorption_at_10_per_μm_eV": 5.7, "direct_absorption_at_589_nm_per_μm": 0, "efficiency_of_an_ideal_solar_cell_0.5_μm_thick_by_direct_absorption_percent": 0.0}, "measured": ["Measured on BiF3 (phase not stated): refractive index 1.74 (at 589 nm).", "Measured on BiF3 (cubic, Fm-3m): refractive index 1.74 (at 589 nm).", "Measured on BiF3 (phase not stated): refractive index 1.64 (at 10000 nm)."], "structure": {"cell": {"a": 4.079, "c": 7.155}, "sites": [["Bi", "2c", "1/3", "2/3", 0.25], ["F", "2b", 0, 0, 0.25], ["F", "4f", "1/3", "2/3", 0.5781]], "relaxed_in": "r²SCAN", "starting_structure": "a calculated one from the Open Quantum Materials Database"}, "ground_state": {"method": "r²SCAN", "program": "dft", "energy_above_hull_meV_per_atom": 40, "magnetic_order": "none"}, "notes_on_the_results": {"notes": ["Every transition is moved up by 0.91 eV, which without the coupling would make the least direct gap 6.79 eV, as in HSE06. The coupling narrows r²SCAN's least direct gap by 1.10 eV, to 4.79 eV, which the shift makes 5.70 eV. It narrows r²SCAN's band gap by 1.09 eV, and the same change turns the 6.78 eV in HSE06 into 5.69 eV.", "Up to 13 eV, the mean ε₂, smoothed by 0.1 eV, has 5 peaks, of which the lowest in energy and the most prominent are 6.7 at 6.2 eV, 6.4 at 8.6 eV, 6.5 at 9.6 eV and 2.7 at 11.8 eV.", "Without the coupling, by the same functional and shift, absorption would reach 1 per μm at 6.79 eV, which is 0.01 eV above its band gap of 6.78 eV; the index at 589 nm would be 1.91; the Abbe number would be 41.0; a film's efficiency would be 0.0%.", "The remaining notes are on the crystal's structure and ground state.", "The crystal lies 40 meV per atom above another structure of this formula, in space group Pnma."]}, "run_times": {"this_property": ["r²SCAN single point, 2 runs (8 atoms): 6 s (144 k-points) and 7 s (486 k-points) on 4 vCPUs (Intel Xeon).", "HSE06 single point with band energies (8 atoms, 75 k-points, bands at 9 k-points): 12 s on 16 vCPUs (Intel Xeon).", "r²SCAN+SOC single point with band energies (8 atoms, 144 k-points, with a search for the band edges over many further k-points): 5 s on 16 vCPUs (Intel Xeon).", "r²SCAN+SOC single point with independent-particle optics (8 atoms, 196 k-points, 42,336-point k-mesh for the optics, 122 bands): 5.0 min on 16 vCPUs (AMD EPYC).", "r²SCAN single point with independent-particle optics (8 atoms, 196 k-points, 42,336-point k-mesh for the optics, 61 bands): 77 s on 16 vCPUs (Intel Xeon).", "r²SCAN single point with independent-particle optics (8 atoms, 196 k-points, 61 bands, k·p interpolation between the k-points): 25 s on 4 vCPUs (Intel Xeon).", "Together these used 1.8 vCPU-hours."]}}